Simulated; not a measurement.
{"what": "The passage of one NH₃ molecule from the gas through graphene with a six-atom hole (one ring) whose 6 rim atoms are replaced by O.", "series": ["Gases through graphene with a six-atom hole (one ring) whose 6 rim atoms are replaced by O (the gas changes)", "NH₃ through openings in graphene (the opening changes)"], "method": "Plane-wave PAW DFT in VASP 6.6.1, with Gaussian smearing of 0.05 eV, and a correction of the energy for the cell's dipole. Structures, and every value that names no other method, are from r²SCAN+rVV10 on a shifted 2×2 k-mesh, at its own lattice constant. Structures, paths and vibrations are on quicker settings (450 eV, coarser grids and softer datasets), and the values under energies are single points at 500 eV. At each minimum and top the next lower total moment was tried too. So was the next higher, if the free guest and the empty sheet have that much, if moments were opposed, or if the gap for turning a spin was under 1.2 eV. Where a low-lying state had two or more unpaired electrons on separate atoms, one start with those opposed was tried as well. The values of HSE06+D3(BJ), rev-vdW-DF2, RPBE+D3(0) are single points at those structures, from r²SCAN+rVV10's lowest spin state and any of another total within 0.4 eV, and not their own minima or saddles. D3 is added by the library dftd3, with no three-body term. Each value under energies includes the change that r²SCAN+rVV10 gave on a shifted 4×4 k-mesh. The periodic cell is neutral, with one guest, and the sheet free-standing, with no substrate or field. Spin is collinear, with no spin–orbit coupling. Energies are static, with no zero-point or thermal terms, except where they say so.", "search": "The learned potential PET-MAD-S 1.6 proposed the structures. It relaxed the gas from 36 random places and turns within the sheet, each at a fixed height and within 3.0 Å of the defect's middle, and from ten above it. From 1 of the lowest of those in which the gas and the sheet stayed whole, it pulled the gas out to both sides, which gave 1 whole way through. r²SCAN+rVV10 followed the lowest from end to end, by our own optimiser: each image was relaxed across the path, with a spring to its proposed place, and the saddles of any highest humps were then converged with no spring. A saddle's order was tested only in the gas's own vibrations. Minima were relaxed in r²SCAN+rVV10 with every atom free and the cell fixed. No way was tried on which the gas comes out in pieces or changes atoms with the sheet, and reactions weren't searched for, so a lower route or minimum may exist.", "lab_check": "This kind missed four of its five marks against measurements, in r²SCAN+rVV10, one of them only for want of two rates. The barriers out of bilayer silica's cage for Ar, Kr and Xe are 1% under, 11% over and 22% over those that we infer from release temperatures on Ru (Zhong et al., Adv. Funct. Mater. 29, 1806583), so their rise from Ar to Xe is 57% too steep. Ten wells on graphene are 19% deeper in all than values scaled from graphite's, and neon's twice as deep. Three wells' heights are within 4%. Of twelve measured limits on rates through perfect sheets, ten are met, and for two we have no rate. We found no measured barrier for a known vacancy, boundary or hole, so those are unchecked.", "known_errors": "The search can miss a lower path or minimum. Eight random cases were searched again, harder and from another seed: seven gave the same within 2 meV, and one a top 16% higher. In cells 1.8 times as large, three cases on graphene and h-BN had tops and wells within 7%. The other functionals are at the main one's lattice constant, so part of their spread is strain. In graphene and h-BN, RPBE gains about 0.8 eV for each Å by which the sheet's bonds lengthen in all, which can be most of a low barrier, and rev-vdW-DF2 a third of that. On the chalcogenides that turns the relaxations' noise into up to 0.01 eV, or all of helium's well. ", "definitions": "Energies count from the free, relaxed gas and the empty sheet, unless they say otherwise. The path runs from above the sheet to below it. A height is that of the gas's centre of mass over the sheet's middle plane, as that lies about the opening. A well is a minimum in which the gas is whole, and none of its atoms lies within 1.2 times their covalent radii's sum of one of the sheet's. A minimum that fails that test counts as bonded, but for a noble gas's. The energy that is simply called the well's is that of the lowest before the path's first hump, or where the faces are alike, of any deeper one after its last, whose mirror image would come first. One within the opening is any between the first and last humps, and can lie outside the sheet. The contacts are the shortest, and the tightest for the atoms' covalent radii, and needn't be whole shells. An element's widening is the mean move, away from the gas and within the sheet's plane, of its atom that is nearest to the gas and any up to 0.3 Å further. A tilt is the angle of the line from its N to the mean of its H from the upward normal.", "empty_sheet": {"cell": "C60O6", "lattice_constant_A": 2.456, "faces_are_alike": true, "widest_straight_channel_radius_to_the_nuclei_A": 2.82, "buckling_A": 0.0, "cell_moment_muB": 0, "about": "It was relaxed from the lowest form that an earlier search, in our DFT code, had found from starts near the plain cut. One whose atoms have hopped to other sites could be lower.", "largest_move_as_the_opening_relaxed_A": 0.04}, "free_gas": {"bonds_A": ["N–H 1.015", "N–H 1.015", "N–H 1.015"], "moment_muB": 0}, "energies": {"top_over_the_free_gas_eV": {"r²SCAN+rVV10": 0.218, "HSE06+D3(BJ)": 0.272, "rev-vdW-DF2": 0.321, "RPBE+D3(0)": 0.412}, "well_over_the_free_gas_eV": {"r²SCAN+rVV10": -0.228, "HSE06+D3(BJ)": -0.204, "rev-vdW-DF2": -0.201, "RPBE+D3(0)": -0.209}, "top_over_the_well_eV": {"r²SCAN+rVV10": 0.45, "HSE06+D3(BJ)": 0.48, "rev-vdW-DF2": 0.52, "RPBE+D3(0)": 0.62}}, "agreement": {"top_over_the_free_gas": "The 4 functionals span 0.19 eV (89% of r²SCAN+rVV10's value), and agree on the sign.", "well_over_the_free_gas": "The 4 functionals span 0.027 eV (12% of r²SCAN+rVV10's value), and agree on the sign.", "note": "At the top the sheet's bonds are 0.12 Å shorter in all than when it is empty. By a fit across our cases, that alone raises RPBE+D3(0)'s value by about 0.1 eV, as the sheet isn't at its own lattice constant, so the spread here isn't that of the fully relaxed methods."}, "the_gas's_vibrations_per_cm": {"about": "Harmonic, with the sheet held still, and negative where imaginary. Those under about 100 are within the noise.", "free": [1038, 1662, 1664, 3454, 3580, 3582], "at_the_top": [167, 192, 204, 324, 327, 982, 1658, 1663, 3564, 3688, 3691], "along_the_path": -113}, "what_zero_point_energy_would_add_to_the_top_eV": 0.092, "rates": {"about": "Passages a second through one opening, from the gas at 1 bar, by harmonic transition-state theory with no tunnelling: the prefactor times exp(−top/kT). The prefactor has the ideal gas's free energy, and its vibrations and zero-point energy, free and at the top, with the sheet held still and soft or imaginary modes taken as at least 50 cm⁻¹. It counts one saddle, however many alike there are, and assumes that the opening is empty, so it's rough, by a factor of ten or more. A method whose rate would exceed that at which the gas arrives at the channel is left out.", "at_25_C": {"the_gas's_entropy_J_per_mol_K": 192, "log10_of_arrivals_per_s": 9.0, "log10_of_the_prefactor_per_s": 3.8, "log10_of_the_rate_per_s": {"r²SCAN+rVV10": 0.1, "HSE06+D3(BJ)": -0.8, "rev-vdW-DF2": -1.6, "RPBE+D3(0)": -3.1}, "spread_in_decades": 3.3}, "at_400_C": {"the_gas's_entropy_J_per_mol_K": 225, "log10_of_arrivals_per_s": 8.8, "log10_of_the_prefactor_per_s": 4.8, "log10_of_the_rate_per_s": {"r²SCAN+rVV10": 3.2, "HSE06+D3(BJ)": 2.8, "rev-vdW-DF2": 2.4, "RPBE+D3(0)": 1.7}, "spread_in_decades": 1.5}}, "well_before_the_top": {"height_A": 1.91, "from_the_axis_A": 0.17, "tilt_degrees": 132, "own_bonds_A": ["N–H 1.016", "N–H 1.017", "N–H 1.017"], "closest_contacts_A": ["H to O 2.42", "H to O 2.44", "H to O 2.63", "H to O 2.70"], "bader_charge_e": 0.0, "largest_move_of_a_sheet_atom_A": 0.02, "cell_moment_muB": 0}, "top_of_the_path": {"height_A": -0.08, "from_the_axis_A": 0.0, "tilt_degrees": 179, "own_bonds_A": ["N–H 1.006", "N–H 1.006", "N–H 1.007"], "closest_contacts_A": ["H to O 1.94", "H to O 1.95", "H to O 1.95"], "bader_charge_e": -0.01, "widening_A": {"O": 0.03}, "largest_move_of_a_sheet_atom_A": 0.03, "cell_moment_muB": 0, "energy_of_deforming_the_sheet_alone_eV": 0.02}, "path": {"about": "In r²SCAN+rVV10 on the quicker settings and the coarser mesh, with the smearing's entropy. Here energies count from the first image, in which the gas is already near the sheet, at about -0.08 eV from the free gas. The images include the saddles that were climbed. The others are only roughly relaxed, on springs, and can lie a few per cent over those. Of two humps that mirror each other only one was climbed.", "images_height_A": [3.61, 3.09, 2.58, 2.09, 1.68, 1.28, 0.77, 0.27, -0.08, -0.78, -1.25, -1.73, -2.14, -2.58, -3.09, -3.61], "images_eV": [0.0, -0.04, -0.1, -0.14, -0.14, -0.08, 0.11, 0.29, 0.3, 0.2, 0.12, -0.04, -0.11, -0.1, -0.05, 0.0], "images_tilt_degrees": [104, 103, 105, 109, 125, 151, 161, 172, 179, 176, 150, 113, 93, 84, 89, 89], "saddles": [{"height_A": -0.08, "eV": 0.3}]}, "structures": {"about": "Cartesian positions in Å, from r²SCAN+rVV10, of the guest and then of 24 of the sheet's atoms about its way.", "cell": [[14.737, 0.0, 0.0], [-7.368, 12.762, 0.0], [0.0, 0.0, 14.0]], "empty": ["C -1.21 3.51 0.00", "O 0.00 2.82 0.00", "C -1.23 4.94 0.00", "C 2.43 -2.81 0.00", "O 2.45 -1.41 0.00", "O 2.45 1.41 0.00", "C 3.65 0.70 0.00", "C 1.21 3.51 0.00", "C 2.43 2.81 0.00", "C 1.23 4.94 0.00", "C 3.65 -0.70 0.00", "C 3.66 3.53 0.00", "C -4.89 -1.40 0.00", "C -4.89 1.40 0.00", "C -3.65 0.70 0.00", "C -2.43 -2.81 0.00", "C -1.21 -3.51 0.00", "C -3.65 -0.70 0.00", "O -2.45 -1.41 0.00", "O -2.45 1.41 0.00", "C -3.66 3.53 0.00", "C -2.43 2.81 0.00", "O 0.00 -2.82 0.00", "C 1.21 -3.51 0.00"], "well_before_the_top": ["N 0.23 -0.01 1.95", "H 0.20 -0.83 1.35", "H -0.69 0.04 2.38", "H 0.27 0.78 1.31", "C -1.21 3.51 0.00", "O 0.00 2.82 0.00", "C -1.23 4.94 0.00", "C 2.43 -2.81 -0.01", "O 2.45 -1.41 -0.02", "O 2.45 1.41 -0.02", "C 3.64 0.70 -0.01", "C 1.22 3.51 0.00", "C 2.43 2.81 -0.01", "C 1.23 4.94 0.00", "C 3.64 -0.70 -0.01", "C 3.66 3.53 0.00", "C -4.89 -1.40 0.00", "C -4.89 1.40 0.00", "C -3.65 0.70 0.00", "C -2.43 -2.81 0.00", "C -1.21 -3.51 0.00", "C -3.65 -0.70 0.00", "O -2.45 -1.41 0.00", "O -2.45 1.41 0.00", "C -3.66 3.53 0.00", "C -2.43 2.81 0.00", "O 0.00 -2.82 0.00", "C 1.22 -3.51 0.00"], "top_of_the_path": ["N 0.00 0.00 -0.02", "H 0.81 -0.47 -0.37", "H -0.81 -0.47 -0.38", "H 0.00 0.94 -0.39", "C -1.22 3.52 0.00", "O 0.00 2.85 -0.01", "C -1.23 4.94 0.00", "C 2.44 -2.82 0.00", "O 2.47 -1.43 -0.01", "O 2.46 1.42 -0.02", "C 3.65 0.70 -0.01", "C 1.22 3.52 0.00", "C 2.44 2.81 -0.01", "C 1.23 4.94 0.00", "C 3.66 -0.70 0.00", "C 3.66 3.54 0.00", "C -4.90 -1.40 0.00", "C -4.89 1.40 0.00", "C -3.65 0.70 -0.01", "C -2.44 -2.82 0.00", "C -1.22 -3.52 0.00", "C -3.66 -0.70 0.00", "O -2.47 -1.43 -0.01", "O -2.46 1.42 -0.02", "C -3.66 3.54 0.00", "C -2.44 2.81 -0.01", "O 0.00 -2.84 -0.02", "C 1.22 -3.52 0.00"]}, "run_times": ["r²SCAN+rVV10 relaxations of the perfect sheet's unit in VASP, at eight lattice constants (2 atoms): 292 s on 8 vCPUs (AMD EPYC).", "r²SCAN+rVV10 relaxation in VASP, with any trials of other spin states, 5 runs (66 to 70 atoms): 544 to 5,531 s each on 16 vCPUs (AMD EPYC).", "r²SCAN+rVV10 relaxation in VASP, with any trials of other spin states (4 atoms): 164 s on 8 vCPUs (AMD EPYC).", "a search for resting places and paths, by the learned potential PET-MAD-S 1.6 (70 atoms): 1,111 s on 8 vCPUs (AMD EPYC).", "r²SCAN+rVV10 relaxation of one image across its path, in VASP, 16 runs (70 atoms): 292 to 1,299 s each on 16 vCPUs (AMD EPYC, Intel Xeon).", "r²SCAN+rVV10 search for a saddle in VASP, with the guest's vibrations and any trials of other spin states there (70 atoms): 4,706 s on 16 vCPUs (AMD EPYC).", "single points in VASP, with any trials of other spin states, by r²SCAN+rVV10, rev-vdW-DF2, RPBE+D3(0), 3 runs (66 to 70 atoms): 2,781 to 2,959 s each on 16 vCPUs (AMD EPYC, Intel Xeon).", "single points in VASP, with any trials of other spin states, by r²SCAN+rVV10, HSE06+D3(BJ), 3 runs (66 to 70 atoms): 1,606 to 2,184 s each on 32 vCPUs (AMD EPYC, Intel Xeon).", "single points in VASP, with any trials of other spin states, by r²SCAN+rVV10 (66 atoms): 435 s on 16 vCPUs (AMD EPYC).", "the guest's vibrations by finite differences, in r²SCAN+rVV10, in VASP (4 atoms): 1,007 s on 8 vCPUs (AMD EPYC).", "single points in VASP, with any trials of other spin states, by r²SCAN+rVV10, rev-vdW-DF2, RPBE+D3(0) (4 atoms): 171 s on 8 vCPUs (AMD EPYC).", "single points in VASP, with any trials of other spin states, by r²SCAN+rVV10, HSE06+D3(BJ) (4 atoms): 160 s on 8 vCPUs (AMD EPYC).", "single points in VASP, with any trials of other spin states, by r²SCAN+rVV10 (4 atoms): 69 s on 8 vCPUs (AMD EPYC)."]}